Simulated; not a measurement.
{"formula": "CrNi4Cu", "space_group": "P4/mmm", "property": "magnetocrystalline anisotropy and orbital moments", "method": {"name": "r²SCAN with spin–orbit coupling, in the projected form, by second variation, summed by tetrahedra", "program": "dft", "known_error": "On 20 ferromagnetic metals in our tests, given their measured structures and orders, it had the measured easy direction for 16 and the anisotropy constant within a factor of two for 10, but another order can reverse its sign. r²SCAN has no unique form for spins that can tilt. On 60 random magnets with small cells, in the DFT code but with smearing, older PAW data and coarser k-meshes, the spin–orbit part in its multicollinear form, which we trust less, differed from the projected form's by a median of 21%, and had the other sign for 6. In the projected form, second variation came within 10% of self-consistent runs for 56 of the 58 of those that had both."}, "notes": ["In the calculated order, spins are opposed in all of the Cr–Cr pairs at 2.49 Å and in none at 3.52 Å. The real crystal's pattern can be another.", "The anisotropy field is 2K/M, the magnetic hardness is √(K/μ₀M²), and the bound on the energy product is for a coercivity as large as that field.", "The anisotropy is for 0 K, and includes the dipolar energy. We haven't tested the orbital moments against measurements.", "An element's sites are numbered as they come in the structure.", "The remaining notes are on the crystal's structure and ground state.", "r²SCAN puts the magnetic metals Cr, Fe and Co too low in energy beside many of their compounds, so one that has been made can seem unstable, most of all where that element is among its competing phases.", "r²SCAN can give a metal moments that are too large, or that the real one lacks, and can choose the wrong order."], "structure": {"cell": {"a": 2.489, "c": 10.628}, "sites": [["Cr", "1a", 0, 0, 0], ["Ni", "2g", 0, 0, 0.3336], ["Ni", "2h", 0.5, 0.5, 0.1737], ["Cu", "1d", 0.5, 0.5, 0.5]], "relaxed_in": "r²SCAN", "starting_structure": "a calculated one from the Alexandria database"}, "values": {"anisotropy_constant_MJ_per_m3": 0.22, "anisotropy_energy_meV_per_magnetic_atom": 0.092, "easy_axis": "c", "direction_is_clear_of_the_k_point_error": true, "anisotropy_field_T": 2.1, "magnetic_hardness_parameter": 1.96, "bound_on_the_energy_product_kJ_per_m3": 15, "spin_magnetisation_T": 0.27, "orbital_moments_μB": {"spins along c": {"Cr": -0.006, "Ni1": 0.037, "Ni2": 0.032}, "spins along a": {"Cr": 0.002, "Ni1": 0.038, "Ni2": 0.025}}}, "ground_state": {"method": "r²SCAN", "program": "dft", "energy_above_hull_meV_per_atom": 42, "magnetic_order": "ferrimagnetic"}, "notes_on_the_results": {"notes": ["Spin–orbit coupling is added to the collinear state by second variation. In r²SCAN the spin moments within atomic spheres are Cr 2.46 and −2.55; Ni1 0.46 and 0.43; Ni2 0.45 μB. The magnetic atoms are taken to be those of Cr.", "The easy axis is c. Spins at right angles to it, along a, cost 0.092 meV per magnetic atom more, so K = 0.224 MJ/m³, to within about 0.045 from the k-points and how they are summed.", "In meV per magnetic atom, the energy along a less that along c is made of +0.036 from spin–orbit coupling in second variation with smearing, +0.011 from removing the smearing and +0.045 from the dipolar fields between the atoms (without a sample's shape). Half the change in each element's spin–orbit energy is Cr −0.005, Ni +0.008, Cu +0.022. That splits what two elements cause together equally between them, and would add up to the first part if second order were exact.", "Orbital moments are means over a site's atoms, projected on orthogonalised (Löwdin) atomic orbitals, in second variation, and positive where parallel to the atom's spin.", "The dipolar part is summed over the spin density of the run without spin–orbit coupling. It leaves out each atom's field on itself, taking an atom to be all the points that lie nearest to it. With touching spheres as the atoms, it would be +0.047 meV per magnetic atom, in place of +0.045.", "In its projected form, r²SCAN sees the spin density only along the direction that is being tested, so a tilt of the spins away from that direction has no exchange field.", "The finest k-mesh has 2,304 points. The directions' energies are summed on it by tetrahedra, which have no smearing but converge more slowly with the k-mesh. The density, the spin and orbital moments and the elements' shares have a Gaussian smearing of 0.1 eV. The PAW data and the cutoff, of 528 eV, are the defaults of the DFT code."]}, "run_times": {"this_property": ["r²SCAN single point (12 atoms, 288 k-points, spin-polarised): 60 s on 4 vCPUs (Intel Xeon).", "NumPy and SciPy, dipolar sum over the spin density: 12 s on 4 vCPUs (Intel Xeon).", "r²SCAN single point with force-theorem magnetic anisotropy, continued from the converged state (12 atoms, 288 k-points, 2,304-point k-mesh for the non-self-consistent bands, spin-polarised): 11 min on 4 vCPUs (Intel Xeon).", "Together these used 48 vCPU-minutes."]}}